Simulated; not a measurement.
{"formula": "SrBiBSe4", "space_group": "C2/m", "property": "electric field gradients and quadrupole couplings", "method": {"name": "r²SCAN+rVV10", "program": "dft", "known_error": "In our tests on 74 crystals, 83 quadrupole couplings of various elements lay typically 10% from the measured ones, and within 25% four times in five, though small ones can be far off."}, "notes": ["The gradients are for atoms at rest. Vzz is the tensor's principal value of largest size. A coupling is the size of eQVzz/h, for the isotope's tabulated quadrupole moment Q (Stone, IAEA, INDC(NDS)-0833, 2021, and for Bi arXiv:2503.19488). A site's number counts its element's sites in the structure's order. The gradients are calculated with harder PAW data than usual, which can change the gradients at elements other than Bi by about a tenth.", "Spin–orbit coupling is left out, which can move the gradients at and beside Bi. In our tests it moved some heavy elements' by next to nothing, and Bi's in Bi₂Se₃ by over half.", "The remaining notes are on the crystal's structure and ground state.", "Without spin–orbit coupling, the gap in r²SCAN+rVV10 of a compound of Pb, Bi or Po can be far wider than the real one, as it is in PbTe and Bi₂Te₃.", "With spin–orbit coupling a gap in r²SCAN+rVV10 is usually too narrow, so it needn't be nearer the real one than the gap without."], "caution": "Some of these results are doubtful; see the notes after them.", "values": {"sites": {"Sr": {"Vzz_1e21_V_per_m2": -2.14, "asymmetry": 0.68, "isotope": "87Sr", "quadrupole_coupling_size_MHz": 15.8, "highest_NQR_line_MHz": 2.52}, "Bi": {"Vzz_1e21_V_per_m2": -39.2, "asymmetry": 0.51, "Vzz_axis": "at 14° to its shortest bond (to Se)", "isotope": "209Bi", "quadrupole_coupling_size_MHz": 400, "highest_NQR_line_MHz": 65.3}, "B": {"Vzz_1e21_V_per_m2": 2.72, "asymmetry": 0.01, "isotope": "11B", "quadrupole_coupling_size_MHz": 2.67, "highest_NQR_line_MHz": 1.34}, "Se1": {"Vzz_1e21_V_per_m2": 14.7, "asymmetry": 0.28}, "Se2": {"Vzz_1e21_V_per_m2": 27.2, "asymmetry": 0.21}, "Se3": {"Vzz_1e21_V_per_m2": -14.1, "asymmetry": 0.93}}}, "structure": {"cell": {"a": 14.789, "b": 6.506, "c": 7.925, "beta": 102.87}, "sites": [["Sr", "4i", 0.1856, 0, 0.1725], ["Bi", "4i", 0.4595, 0, 0.2438], ["B", "4i", 0.1053, 0, 0.6549], ["Se", "4i", 0.03, 0, 0.8238], ["Se", "4i", 0.3375, 0, 0.9397], ["Se", "8j", 0.1428, 0.2561, 0.5686]], "relaxed_in": "r²SCAN+rVV10", "starting_structure": "a calculated one from the Open Quantum Materials Database"}, "ground_state": {"method": "r²SCAN+rVV10", "program": "dft", "energy_above_hull_meV_per_atom": 61, "magnetic_order": "none"}, "notes_on_the_results": {"notes": ["By Löwdin's projections, Bi's p orbital along the axis of Vzz holds 0.84 electrons, and the two across it 0.74 each on average. These counts move charge from anions to cations, so they compare only between sites with like neighbours, and to about 0.03 electron. In our tests an imbalance of under 0.2 electron followed the gradient poorly.", "Where the asymmetry is near 1, Vzz's sign and axis say little."]}, "run_times": {"this_property": ["r²SCAN+rVV10 single point with electric field gradients (14 atoms, 96 k-points, 800 eV cutoff): 23 s on 16 vCPUs (AMD EPYC).", "r²SCAN+rVV10 single point (14 atoms, 96 k-points): 18 s on 16 vCPUs (AMD EPYC).", "Together these used 11 vCPU-minutes."]}}